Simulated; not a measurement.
{"formula": "Na2BeSiO4", "space_group": "P2_1/c", "property": "point defect", "of": {"defect": "Li on Be's site"}, "method": {"name": "HSE06 supercell at one k-point, with the atoms held where r²SCAN left them after a search in PBEsol, and corrected for its size", "program": "VASP 6.6.1, with our DFT code for the band gap and the permittivities, and pydefect 0.10.1 for the correction", "known_error": "Only two deep acceptors' levels were checked, which were 0.06 and 0.13 eV deeper than measured; it binds localised holes less deeply than our study in r²SCAN, by up to 2 eV in the widest gaps."}, "notes": ["Charges from +1 to −1 were calculated, in a supercell of 128 atoms whose images lie 12.1 Å apart. There, at one mean-value k-point, away from Γ, VASP relaxed nine defect structures with PBEsol, and then, with r²SCAN, the best at each charge that the defect held. A relaxation stops, often at its first step in the second functional, once it is predicted to gain under 4 meV more in the first or 8 meV in the second, and that gain is counted. One that runs out of steps may have up to 50 meV left. The size correction (after Kumagai and Oba) uses a static permittivity of 4.8 to 7.7 by axis.", "Only the nearest neighbours are listed, so longer bonds may be left out.", "The remaining notes are on the crystal's structure and ground state.", "The gap in r²SCAN is typically 20 to 30% too narrow, by our tests."], "caution": "Some of these results are doubtful; see the notes after them.", "values": {"host_band_gap_eV": 6.53, "stable_charges": [0, -1], "further_charges_may_be_stable": true, "transition_levels": [{"charges": "0/-1", "above_valence_band_eV": 0.98, "below_conduction_band_eV": 5.55}]}, "structure": {"cell": {"a": 7.023, "b": 4.938, "c": 9.896, "beta": 90.03}, "sites": [["Na", "4e", 0.0015, 0.2097, 0.1102], ["Na", "4e", 0.2642, 0.6837, 0.1397], ["Be", "4e", 0.499, 0.6582, 0.412], ["Si", "4e", 0.278, 0.156, 0.3419], ["O", "4e", 0.0605, 0.2354, 0.3756], ["O", "4e", 0.3143, 0.6635, 0.8787], ["O", "4e", 0.3174, 0.207, 0.1807], ["O", "4e", 0.4385, 0.168, 0.9254]], "relaxed_in": "r²SCAN", "starting_structure": "a calculated one from the Materials Project"}, "ground_state": {"method": "r²SCAN", "program": "our DFT code", "energy_above_hull_meV_per_atom": 0, "magnetic_order": "none"}, "notes_on_the_results": {"notes": ["VASP then ran HSE06 on two of the defect's structures and on the perfect cell, with the atoms held. Those are the states that were stable in r²SCAN or might become so, and the hybrid hasn't tested any other charge. The valence-band top is the perfect cell's highest level, moved by r²SCAN's step from its k-point to the true top, and the gap of 6.5 eV is HSE06's by our DFT code.", "As the Fermi level rises through the gap, the defect's charge goes from 0 to −1. (0/−1) lies 0.98 eV above the valence-band top and 5.55 eV below the conduction-band bottom. No positive state was found to be stable in the gap (but no starting structure put a second hole into the first one's distortion).", "Counting from the valence-band top, the study from r²SCAN's energies, in the same gap, has (0/−1) at 2.11 eV. That study's energy at a charge of 0 isn't plain r²SCAN's, whose self-interaction tends to spread a carrier. The trapped hole's energy is taken from its orbital, as calculated in the same structure without that carrier.", "At a charge of −1, it has 4 O at 1.82 to 1.90 Å, where Be had 4 O at 1.60 to 1.67 Å. At a charge of 0, with one unpaired electron and 90% of the atoms' spin on two O, it has 4 O at 1.79 to 1.95 Å, where Be had 4 O at 1.60 to 1.67 Å.", "With self-interaction taken out, the study in r²SCAN traps a hole 2.11 eV from the valence-band top, at a charge of 0. Methods can differ by half an eV or more on such a carrier, even on one structure.", "HSE06 often makes so wide a gap too narrow, by a few tenths of an eV or, in the widest, by over 2 eV, so levels may lie further from one edge or both than is given, and one just inside the true gap may be missed."]}, "run_times": {"this_property": ["Our DFT code, r²SCAN single point (32 atoms, 32 k-points): 15 s on 4 vCPUs (Intel Xeon 6975P-C).", "Our DFT code, HSE06 single point with band energies (32 atoms, 18 k-points, bands at 1 k-point): 2.2 min on 16 vCPUs (Intel Xeon).", "Our DFT code, r²SCAN single point with band energies (32 atoms, 72 k-points, bands at 4 k-points): 41 s on 4 vCPUs (Intel Xeon Platinum 8488C).", "Our DFT code, r²SCAN DFPT Γ-point phonons, permittivity and Born charges with their ground state (32 atoms, 32 k-points, further k-points of its own for the field's response): 40 s on 16 vCPUs (AMD EPYC).", "pydefect, finite-size charge corrections, 16 runs: 2 to 3 s each on 4 vCPUs, summing to 33 s.", "Its runs, timed or not, include those on the perfect crystal, and the semilocal search for the defect's structures."]}}